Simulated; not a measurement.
{"material": "amorphous Y₀.₇Al₀.₃O₁.₂₉N₀.₁₄ on 4H-SiC", "family": "amorphous insulators on GaN and silicon carbide", "design": {"channel": "4H-SiC", "host": "Y", "guest": "Al", "share": 0.3, "nitrogen": 0.1}, "what": "one cell of amorphous Y₀.₇Al₀.₃O₁.₂₉N₀.₁₄", "formula": "Al13Y31N6O57", "method": "Quenched from the melt with the learned potential PET-MAD, which also gave the vibrations, and relaxed with its cell in r²SCAN (our DFT code). The gap with vibrations is from one snapshot, so its difference from the gap at rest is noisy. A gap is at Γ. It passes over one filled level for every 20 anions, and up to as many empty ones that are spread over fewer than ten atoms. The optical permittivity is from r²SCAN in VASP.", "check_against_measurements": {"summary": "Barriers for holes were compared with 18 photoemission values from three groups, mostly of simple oxides on GaN. A change of insulator within one group's values was 0.63 eV off, against 1.03 eV for predicting no change, but among the metal oxides alone it was hardly better than predicting no change. Barriers for electrons failed the same check (1.6 eV off, no better than no change), and oxynitrides, the interface's own dipole and the other properties are unchecked.", "properties": {"barrier for holes": {"bar": "missed, with an error in a change of 0.63 eV, where 0.5 was allowed and predicting no change gives 1.03", "least_change_taken_as_resolved": "0.65 eV"}}, "failed": {"barrier for electrons": "an error in a change of 1.63 eV, against a bar of 0.50 and 1.60 for predicting no change"}}, "known_limit": "Against 12 measured cases on GaN and SiC, ten of this method's conduction edges were within about 0.8 eV, as often high as low. MgO's was about 3 eV too low, and that of an oxide of Al and Ti 1.5 eV too high. So a change in the barrier for electrons between insulators was no better than predicting none.", "caveats": ["By our own rule, a cell is partly crystallised if its cations' strongest Bragg peak is over half a perfect crystal's. Glassy ones have 0.15 to 0.4 of it, and some lie between.", "The hybrid's gaps of these glasses can miss those of real films by about 2 eV either way. Silica's is 9.9 eV against a measured 8.9 (Afanas'ev and Stesmans, 2000), and MgO's barriers on GaN are 2.3 eV for holes and 0.1 for electrons, against a measured 1.2 and 2.8 (Supardan and colleagues, 2019)."], "quench_ps": 13.8, "partly_crystallised": false, "density_g_cm3": 4.455, "optical_permittivity_zz": 3.655, "gap_ev": {"r2scan": 3.353, "hse06": 4.194, "dielectric_dependent_pbe0": 5.109, "dielectric_dependent_pbe0_with_vibrations": 5.036}, "cations": {"Al": {"anions_around": 4.154, "median_bond_angstrom": 1.803}, "Y": {"anions_around": 6.032, "median_bond_angstrom": 2.285}}, "largest_force_left_ev_angstrom": 0.019, "structure_from_learned_potential": {"lattice_angstrom": [[11.529, 0.0, 0.0], [0.0, 11.529, 0.0], [0.0, 0.0, 11.529]], "sites_fractional": [["O", 0.4864, 0.8444, 0.0479], ["Y", 0.5673, 0.2735, 0.3792], ["Y", 0.1352, 0.7531, 0.0781], ["O", 0.8512, 0.5897, 0.9211], ["Al", 0.9481, 0.6405, 0.6119], ["Al", 0.53, 0.7732, 0.6236], ["Al", 0.5593, 0.4463, 0.9037], ["Y", 0.042, 0.5512, 0.8922], ["Y", 0.8092, 0.407, 0.9769], ["Y", 0.7178, 0.6223, 0.7688], ["O", 0.7008, 0.8061, 0.869], ["O", 0.4868, 0.8638, 0.4999], ["O", 0.121, 0.0973, 0.5235], ["O", 0.7385, 0.9593, 0.048], ["O", 0.3679, 0.0911, 0.8547], ["O", 0.9947, 0.3538, 0.9457], ["O", 0.5499, 0.0851, 0.3564], ["Y", 0.8802, 0.07, 0.9819], ["O", 0.8835, 0.1046, 0.182], ["O", 0.6337, 0.437, 0.0462], ["O", 0.4344, 0.2902, 0.2283], ["O", 0.1675, 0.4332, 0.8108], ["O", 0.5319, 0.2858, 0.8706], ["Y", 0.6949, 0.0578, 0.2091], ["O", 0.3132, 0.6377, 0.747], ["O", 0.9245, 0.9554, 0.834], ["O", 0.9723, 0.8757, 0.0893], ["O", 0.6742, 0.4347, 0.4168], ["O", 0.5319, 0.0795, 0.0907], ["N", 0.4383, 0.8555, 0.7341], ["O", 0.929, 0.6991, 0.4683], ["O", 0.0485, 0.9388, 0.3643], ["Y", 0.2019, 0.5005, 0.6359], ["Y", 0.3685, 0.9903, 0.1549], ["Y", 0.9229, 0.1069, 0.5216], ["Y", 0.0593, 0.0137, 0.1826], ["O", 0.7786, 0.2154, 0.9272], ["N", 0.5365, 0.5891, 0.8399], ["O", 0.08, 0.6886, 0.2479], ["Y", 0.821, 0.7686, 0.0164], ["O", 0.4561, 0.5666, 0.2458], ["Y", 0.5447, 0.7379, 0.201], ["Y", 0.1904, 0.0329, 0.8868], ["O", 0.1437, 0.897, 0.7614], ["O", 0.705, 0.4273, 0.8128], ["O", 0.9516, 0.4198, 0.3831], ["O", 0.4183, 0.4272, 0.9782], ["Y", 0.3112, 0.5082, 0.1028], ["Al", 0.1782, 0.0106, 0.4111], ["O", 0.0608, 0.2978, 0.1917], ["Y", 0.2534, 0.2696, 0.2587], ["Y", 0.1004, 0.7527, 0.4167], ["Al", 0.3628, 0.7961, 0.422], ["O", 0.8172, 0.2174, 0.4229], ["O", 0.7764, 0.5711, 0.5824], ["Y", 0.8761, 0.2823, 0.2586], ["Y", 0.7729, 0.7964, 0.4469], ["O", 0.242, 0.2949, 0.0492], ["Y", 0.0427, 0.5041, 0.2383], ["O", 0.8697, 0.2385, 0.6586], ["O", 0.1176, 0.5455, 0.0626], ["Y", 0.3278, 0.3103, 0.8538], ["Y", 0.6877, 0.5109, 0.2248], ["O", 0.345, 0.1825, 0.5939], ["N", 0.3759, 0.4131, 0.6936], ["O", 0.0497, 0.7376, 0.9092], ["Y", 0.4213, 0.7264, 0.8982], ["Al", 0.0903, 0.2782, 0.0419], ["O", 0.6807, 0.7906, 0.6166], ["O", 0.6348, 0.0486, 0.7664], ["Al", 0.3588, 0.526, 0.3672], ["O", 0.6795, 0.2592, 0.2147], ["N", 0.2982, 0.6567, 0.4424], ["O", 0.4229, 0.8664, 0.2948], ["Y", 0.0217, 0.3146, 0.7523], ["Al", 0.0095, 0.8314, 0.7979], ["Y", 0.8444, 0.3954, 0.5252], ["Al", 0.6422, 0.5689, 0.4952], ["Al", 0.5375, 0.9408, 0.379], ["Al", 0.4458, 0.5536, 0.7104], ["O", 0.7046, 0.678, 0.1323], ["O", 0.9057, 0.7509, 0.7145], ["O", 0.8239, 0.9588, 0.5419], ["Y", 0.4553, 0.0488, 0.6946], ["Al", 0.4258, 0.3197, 0.5826], ["O", 0.1052, 0.6773, 0.6088], ["O", 0.2501, 0.8888, 0.4777], ["Y", 0.5344, 0.2714, 0.0752], ["O", 0.2372, 0.4652, 0.2825], ["N", 0.2363, 0.0753, 0.2787], ["O", 0.5659, 0.2536, 0.5865], ["O", 0.2162, 0.9371, 0.059], ["Al", 0.1954, 0.1947, 0.6123], ["Y", 0.5856, 0.9628, 0.9419], ["O", 0.9738, 0.4973, 0.677], ["O", 0.4053, 0.3903, 0.4436], ["O", 0.1294, 0.3284, 0.5868], ["Y", 0.2571, 0.791, 0.6592], ["O", 0.8561, 0.4528, 0.1641], ["O", 0.0649, 0.1283, 0.0068], ["Y", 0.7712, 0.9141, 0.7208], ["Y", 0.6819, 0.2437, 0.7573], ["O", 0.1591, 0.1799, 0.763], ["O", 0.3114, 0.6838, 0.045], ["O", 0.6614, 0.8889, 0.3078], ["O", 0.6581, 0.6582, 0.3694], ["N", 0.5278, 0.6164, 0.5917]]}, "structure_after_r2scan": {"lattice_angstrom": [[11.455, 0.165, -0.122], [0.165, 11.341, 0.002], [-0.122, 0.002, 11.776]], "sites_fractional": [["O", 0.475, 0.8413, 0.0109], ["Y", 0.613, 0.2547, 0.407], ["Y", 0.1388, 0.7552, 0.0815], ["O", 0.8502, 0.5979, 0.9318], ["Al", 0.9545, 0.6454, 0.6139], ["Al", 0.5345, 0.7733, 0.6139], ["Al", 0.5591, 0.447, 0.9095], ["Y", 0.0373, 0.5584, 0.8894], ["Y", 0.8084, 0.4117, 0.9854], ["Y", 0.7119, 0.6249, 0.7719], ["O", 0.7028, 0.8035, 0.8685], ["O", 0.4978, 0.8608, 0.4854], ["O", 0.1137, 0.0809, 0.543], ["O", 0.7295, 0.9622, 0.043], ["O", 0.3846, 0.0859, 0.8499], ["O", 0.9939, 0.3619, 0.9454], ["O", 0.5297, 0.0862, 0.3386], ["Y", 0.8821, 0.0596, 0.9826], ["O", 0.882, 0.1091, 0.1782], ["O", 0.632, 0.4391, 0.0493], ["O", 0.3715, 0.2558, 0.1976], ["O", 0.17, 0.4369, 0.8112], ["O", 0.5401, 0.2848, 0.88], ["Y", 0.6948, 0.0593, 0.2], ["O", 0.3138, 0.6371, 0.7289], ["O", 0.9324, 0.9599, 0.8324], ["O", 0.9694, 0.8754, 0.0806], ["O", 0.6874, 0.431, 0.4346], ["O", 0.5303, 0.0894, 0.0897], ["N", 0.4389, 0.8547, 0.7161], ["O", 0.9351, 0.691, 0.468], ["O", 0.0394, 0.9352, 0.3689], ["Y", 0.198, 0.4989, 0.6416], ["Y", 0.3641, 0.0508, 0.1895], ["Y", 0.9197, 0.1057, 0.5297], ["Y", 0.0584, 0.0131, 0.1872], ["O", 0.7946, 0.2184, 0.9223], ["N", 0.5291, 0.5878, 0.838], ["O", 0.0701, 0.6943, 0.2432], ["Y", 0.7939, 0.7681, 0.0293], ["O", 0.4646, 0.5332, 0.2388], ["Y", 0.4772, 0.7252, 0.1557], ["Y", 0.2063, 0.0389, 0.9021], ["O", 0.1593, 0.9052, 0.7711], ["O", 0.7066, 0.4315, 0.8224], ["O", 0.9725, 0.4028, 0.3804], ["O", 0.4164, 0.4274, 0.9768], ["Y", 0.289, 0.4749, 0.0945], ["Al", 0.165, 0.0077, 0.4215], ["O", 0.0667, 0.3046, 0.184], ["Y", 0.2385, 0.2803, 0.3208], ["Y", 0.1057, 0.7464, 0.4111], ["Al", 0.3706, 0.8016, 0.4095], ["O", 0.8078, 0.2137, 0.421], ["O", 0.7909, 0.5724, 0.5932], ["Y", 0.8768, 0.2846, 0.26], ["Y", 0.7799, 0.8017, 0.4524], ["O", 0.2323, 0.289, 0.002], ["Y", 0.0333, 0.5086, 0.2321], ["O", 0.8718, 0.2479, 0.6569], ["O", 0.1097, 0.5501, 0.0617], ["Y", 0.3352, 0.3062, 0.8471], ["Y", 0.6711, 0.5247, 0.2351], ["O", 0.338, 0.1754, 0.5848], ["N", 0.379, 0.4076, 0.6827], ["O", 0.0872, 0.7387, 0.9038], ["Y", 0.402, 0.7216, 0.8825], ["Al", 0.0886, 0.275, 0.0382], ["O", 0.686, 0.7905, 0.6197], ["O", 0.638, 0.051, 0.7686], ["Al", 0.3625, 0.5205, 0.3541], ["O", 0.6712, 0.2651, 0.2238], ["N", 0.3097, 0.6602, 0.4149], ["O", 0.4291, 0.8708, 0.2819], ["Y", 0.0246, 0.3126, 0.7636], ["Al", 0.0251, 0.8376, 0.8042], ["Y", 0.8713, 0.4021, 0.5289], ["Al", 0.6576, 0.57, 0.5043], ["Al", 0.5469, 0.9371, 0.3658], ["Al", 0.449, 0.5491, 0.7028], ["O", 0.6638, 0.6858, 0.1352], ["O", 0.9239, 0.7519, 0.7221], ["O", 0.8276, 0.9604, 0.5579], ["Y", 0.4627, 0.049, 0.685], ["Al", 0.4209, 0.3099, 0.5724], ["O", 0.1131, 0.6792, 0.5991], ["O", 0.2537, 0.8869, 0.4717], ["Y", 0.5225, 0.2831, 0.0882], ["O", 0.2318, 0.4702, 0.2778], ["N", 0.2129, 0.0886, 0.3015], ["O", 0.5613, 0.2344, 0.5891], ["O", 0.2239, 0.9482, 0.0829], ["Al", 0.1909, 0.1864, 0.6189], ["Y", 0.5662, 0.9786, 0.9373], ["O", 0.9865, 0.4999, 0.6781], ["O", 0.3967, 0.3736, 0.431], ["O", 0.1225, 0.3217, 0.5871], ["Y", 0.2568, 0.8019, 0.6504], ["O", 0.8483, 0.4581, 0.1738], ["O", 0.0617, 0.124, 0.0098], ["Y", 0.7744, 0.9112, 0.7297], ["Y", 0.6876, 0.2463, 0.7662], ["O", 0.1674, 0.1787, 0.7673], ["O", 0.3227, 0.6669, 0.0557], ["O", 0.6883, 0.9116, 0.3207], ["O", 0.6732, 0.6579, 0.3826], ["N", 0.5394, 0.6117, 0.5961]]}, "run_times": ["r²SCAN and HSE06 on the channel's crystal in our DFT code (8 atoms): 8 s on 16 vCPUs (Intel Xeon).", "melt, quench and vibrations of the glass with PET-MAD, 6 runs (107 atoms): 1,390 to 1,645 s each on 4 vCPUs (AMD EPYC).", "r²SCAN relaxation of the glass in our DFT code, 6 runs (107 atoms): 167 to 929 s each on 16 vCPUs (Intel Xeon).", "levels of the glass in our DFT code, once with HSE06 and twice with dielectric-dependent PBE0, 6 runs (107 atoms): 273 to 462 s each on 16 vCPUs (Intel Xeon).", "melt and quench of the insulator on the channel with PET-MAD, 10 runs (279 atoms): 945 to 4,989 s each on 16 vCPUs (AMD EPYC).", "r²SCAN relaxation of the stack in our DFT code, 10 runs (375 atoms): 290 to 683 s each on 16 vCPUs (Intel Xeon)."]}